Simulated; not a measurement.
{"formula": "BaS", "space_group": "Fm-3m", "property": "relaxed structure and ground state", "method": {"name": "rVV10", "program": "VASP 6.6.1", "in_general": "The crystal is relaxed with density functional theory in VASP, a plane-wave PAW code, using rVV10, a nonlocal van der Waals functional, with spin. DFT starts from a learned potential's guess (PET-MAD or PET-OMat) where that lies near the starting structure, and from the starting structure too where the guess goes far. A few collinear magnetic orders are tried wherever a moment survives, and the relaxation keeps the starting symmetry unless such an order lowers it. All this is at 0 K, for perfectly ordered crystals, without zero-point energy, spin–orbit coupling or a Hubbard U. VASP gives the energies, forces and stresses, and our own optimiser moves the atoms and the cell, with the stress corrected for the finite cutoff."}, "values": {"volume_Å3_per_atom": 33.08, "density_g_per_cm3": 4.25, "formation_energy_eV_per_atom": -2.24, "band_gap_eV": 2.08, "least_direct_gap_eV": 2.2, "magnetic_order": "none"}, "structure": {"cell": {"a": 6.42}, "sites": [["Ba", "4a", 0, 0, 0], ["S", "4b", 0.5, 0.5, 0.5]], "relaxed_in": "rVV10", "starting_structure": "a measured one from the Crystallography Open Database", "before_relaxation": {"space_group": "Fm-3m", "cell": {"a": 6.388}, "sites": [["Ba", "4a", 0, 0, 0], ["S", "4b", 0.5, 0.5, 0.5]]}}, "measured": ["Measured at an unlisted temperature: a = 6.388 Å (Wyckoff, Crystal Structures, volume 1, 1963; COD 9008600). The relaxed volume is 1.5% larger."], "notes_on_the_results": {"notes": ["Relaxed BaS: space group Fm-3m, 2 atoms in the primitive cell, 33.08 Å³ per atom, 4.25 g/cm³", "Neighbours: Ba has 6 S at 3.21 Å [BaS₆ octahedron]. S has 6 Ba at 3.21 Å.", "Formation energy: −2.240 eV per atom, from bcc Ba (space group Im-3m) and orthorhombic S₈ (space group Fddd).", "Magnetism: no moments survive from a start with parallel spins.", "Band gap (rVV10): 2.08 eV, indirect, from Γ to X. The least direct gap is 2.20 eV, at X."]}, "run_times": {"this_calculation": ["VASP, rVV10 single point, 2 runs (2 atoms): 10 s (4×4×4 k-mesh, spin-polarised, light settings) and 22 s (7×7×7 k-mesh) on 16 vCPUs (AMD EPYC).", "The learned potential PET-OMat, finite-difference Hessian to precondition DFT's relaxation (2 atoms): 6 s on 4 vCPUs (AMD EPYC).", "VASP, rVV10 relaxation (2 atoms, 4×4×4 k-mesh, 3 steps): 21 s on 16 vCPUs (AMD EPYC).", "VASP, rVV10 single point with band energies (2 atoms, 5×5×5 k-mesh, bands at 66 k-points): 24 s on 16 vCPUs (AMD EPYC).", "Together these used 21 vCPU-minutes."]}}